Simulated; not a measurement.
{"formula": "LiAuF2", "space_group": "R-3m", "property": "refractive index and optical absorption", "method": {"name": "r²SCAN with spin–orbit coupling, by independent particles, with the shift that would give HSE06's gap without the coupling, and without excitons, local fields or phonons", "program": "dft", "known_error": "In our tests it missed 15 measured gaps of compounds of Tl, Pb or Bi by 0.4 eV on average, mostly too low, and eight refractive indices were 4% too high."}, "notes": ["Each transition is smeared by 0.1 eV, which limits how well an onset is placed.", "The onsets share the error of HSE06's gap. In our tests on 150 semiconductors to which it gave 1 to 4 eV, HSE06 missed the measured gap by 0.3 eV on average, and was up to about 1 eV too narrow in ionic ones.", "The remaining notes are on the crystal's structure and ground state.", "In our tests on compounds of Rh, Ir, Pd, Pt or Au with oxygen or a halogen, the gap in r²SCAN was typically 30 to 50% narrower than HSE06's, which may itself be too wide."], "caution": "Some of these results are doubtful; see the notes after them.", "values": {"refractive_index_at_long_wavelengths": 2.33, "electronic_permittivity": 5.41, "refractive_index_at_589_nm": 2.56, "refractive_index_at_589_nm_by_polarisation": {"across c": 2.82, "along c": 1.95}, "birefringence_at_long_wavelengths": 0.604, "birefringence_at_589_nm": 0.87, "abbe_number": null, "onset_of_direct_absorption_at_1_per_μm_eV": 3.25, "onset_above_band_gap_eV": 1.16, "onset_of_direct_absorption_at_10_per_μm_eV": 3.25, "direct_absorption_at_589_nm_per_μm": 0, "efficiency_of_an_ideal_solar_cell_0.5_μm_thick_by_direct_absorption_percent": 1.5}, "structure": {"cell": {"a": 2.977, "c": 18.645}, "sites": [["Li", "3a", 0, 0, 0], ["Au", "3b", 0, 0, 0.5], ["F", "6c", 0, 0, 0.3892]], "relaxed_in": "r²SCAN", "starting_structure": "a calculated one, made by putting other elements into a structure from the Materials Project or the Crystallography Open Database and relaxing it with the learned potential PET-OMat"}, "ground_state": {"method": "r²SCAN", "program": "dft", "energy_above_hull_meV_per_atom": 22, "magnetic_order": "none"}, "notes_on_the_results": {"notes": ["Every transition is moved up by 0.64 eV, which without the coupling would make the least direct gap 3.54 eV, as in HSE06. The coupling narrows r²SCAN's least direct gap by 0.29 eV, to 2.61 eV, which the shift makes 3.25 eV. It narrows r²SCAN's band gap by 0.08 eV, and the same change turns the 2.17 eV in HSE06 into 2.09 eV.", "Some polarisation reaches 1 per μm at 3.25 eV, and at 3.56 eV all of them do, a spread of 0.31 eV. By axis, it is first reached at 3.25 eV across c and 3.56 eV along c.", "Up to 10 eV, the mean ε₂, smoothed by 0.1 eV, has peaks of 17 at 3.7 eV and 2.8 at 7.3 eV.", "The mean index rises by 0.2492 from 656 to 486 nm, for an Abbe number of 6.3, which doesn't count, since with phonons the crystal would absorb some of that light across its indirect gap.", "Sunlight (AM1.5G) offers 12.7 mA/cm² above the band gap of 2.09 eV, of which a film 500 nm thick on a mirror, with no reflection at its front, absorbs 0.9 by direct transitions. With only the radiative loss of a perfect absorber with that gap, a film's efficiency would be 1.5%. With so indirect a gap a real film also absorbs with a phonon's help, as silicon does, and could be far more efficient.", "Without the coupling, by the same functional and shift, absorption would reach 1 per μm at 3.54 eV, which is 1.37 eV above its band gap of 2.17 eV; the spread between polarisations would be 0.28 eV; the index at 589 nm would be 2.46; a film's efficiency would be 0.6%."]}, "run_times": {"this_property": ["r²SCAN single point (4 atoms, 256 k-points): 4 s on 4 vCPUs (Intel Xeon).", "HSE06 single point with band energies (4 atoms, 432 k-points, bands at 2 k-points): 6 s on 16 vCPUs (AMD EPYC).", "r²SCAN+SOC single point with band energies (4 atoms, 256 k-points, with a search for the band edges over many further k-points): 6 s on 4 vCPUs (Intel Xeon).", "r²SCAN+SOC single point with independent-particle optics (4 atoms, 432 k-points, 93,312-point k-mesh for the optics, 60 bands): 4.1 min on 16 vCPUs (Intel Xeon).", "r²SCAN single point with independent-particle optics (4 atoms, 432 k-points, 93,312-point k-mesh for the optics, 30 bands): 20 s on 16 vCPUs (AMD EPYC).", "r²SCAN single point with independent-particle optics (4 atoms, 432 k-points, 30 bands, k·p interpolation between the k-points): 18 s on 4 vCPUs (Intel Xeon).", "Together these used 75 vCPU-minutes."]}}